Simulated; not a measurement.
{"step": "CHCHCCHCHC* → CHCCHCHC* + CH*", "face": "Co(0001)", "about": "Part of a network of reactions for the thermal atomic layer deposition of Co on itself. The slab was cut from the crystal at rev-vdW-DF2's lattice (a = 2.478, c = 4.003 Å), and is 6.0 Å thick, with its lowest 50% of atoms held. It's a magnet in rev-vdW-DF2, with up to 1.7 μB on an atom, and the learned potentials that proposed its structures take no spin. In rev-vdW-DF2's tests of this slab with Cl, CO and an adatom, a finer k-mesh than the energies' moved an energy of adsorption by up to 0.02 eV (1.2%), a wider cell (where the site was the same) by 0.01 eV (0.7%), and more held layers by 0.02 eV (0.9%), where the percentages are of those energies' mean size. r²SCAN+rVV10 makes the clean slab a stronger magnet than rev-vdW-DF2 does (1.80 μB an atom against 1.67), and can stand apart on it: counted from CH₄ and H₂, it puts a C atom 0.67 eV higher, against at most 0.13 on the pure metals without spin.", "method": "Plane-wave PAW DFT in our DFT code. rev-vdW-DF2 made the structures and vibrations, from starts that learned potentials proposed, and r²SCAN+rVV10, optB88-vdW and RPBE are single points on those structures. optB88-vdW is close kin to rev-vdW-DF2, so their agreement shows little, and RPBE has no dispersion, so it binds large fragments too weakly. A star marks what is adsorbed. Each fragment is alone in its cell on a clean face, where a film that grows is crowded and rough. Energies are electronic, with no zero-point energy unless they say so. The slab is Co64, with its lowest 32 atoms held, in a cell of 0.85 nm² by 22.5 Å, with a dipole correction. Its k-mesh is 2×2 shifted for structures and 3×3 shifted for energies, which are extrapolated from a Gaussian smearing of 0.2 eV. Each energy had a search for lower electronic states. rev-vdW-DF2's also tested for a magnet, and the other methods have spin only where it found one. Wavenumbers are with the slab held still, so by the reduced mass the stretch of a bond to one of its atoms is too low, by up to about half where that atom is much the lighter. Reactants and products are each at their lowest found, and apart, from runs that aren't among those timed here. Atoms count as bonded within 1.22 times the sum of their covalent radii plus 0.1 Å, and hollows of different stacking aren't told apart.", "search": "The learned potential PET-MAD began 18 scans and 40 guesses with the bonds half made, and refined the lowest, which it also tried at 24 other places. Another learned potential climbed from 32 copies of the lowest tops. DFT tried 4 of the lowest paths, and a lower one may exist. Moves between sites and conformers are taken to be faster than the step. One calculator jumped between all these structures, which is the likely cause of any warning on its trajectory's energy.", "known_errors": ["Against 15 barriers of small molecules on Ru, Rh, Ir and NiAl, derived from measurements (three are those of functionals that match molecular beams, one of them RPBE), the mean absolute error was 0.41 eV (46% of the mean size) in rev-vdW-DF2, 0.50 (55%) in r²SCAN+rVV10, 0.35 (39%) in optB88-vdW and 0.16 (18%) in RPBE. On average rev-vdW-DF2 put the 7 from the gas 0.56 eV (77%) too low, the 5 splittings on the surface 0.29 eV (31%) too low and the 3 recombinations 0.28 eV (22%) too high. In rev-vdW-DF2, 29 differences between them of over 0.2 eV (0.87 on average) were 58% off, and 86% had the right sign. So rev-vdW-DF2 missed our pass mark (0.2 eV and 25%, with differences under 50% off and 85% right in sign). RPBE met it. Trends between faces are barely tested. No measured case had a halogen, a precursor or a large ligand, or was on Mo or a silicide.", "A random 162 steps were searched again on PET-MAD alone, about three times as hard and from another seed. In rev-vdW-DF2 its top was over 0.1 eV lower (about 14% of a typical barrier) in 24, and that much higher in 11. Only 10 of the lower ones were converged saddles that lead to the products, and those were at most 0.5 eV lower.", "As a test of the program alone, VASP made r²SCAN+rVV10 single points on the same structures for 1099 steps of smaller fragments without spin. Its barriers differed from our DFT code's by a mean 0.004 eV (0.6% of their mean size), and by at most 0.03."], "outcome": "The top is a saddle that was converged on DFT's forces, with a negative curvature along its mode. DFT relaxations from its two sides gave the structures before and after it. Those could stop at 0.05 eV/Å, so either may be a shelf and no true minimum.", "top_above_the_reactants_eV": {"rev-vdW-DF2": 0.91, "r²SCAN+rVV10": 1.07, "optB88-vdW": 0.92, "RPBE": 0.92, "range": "0.16 eV, 17% of their mean size (0.16 eV without RPBE)"}, "reaction_energy_eV": {"rev-vdW-DF2": -0.14, "r²SCAN+rVV10": 0.06, "optB88-vdW": -0.21, "RPBE": -0.31, "range": "0.37 eV, 206% of their mean size (0.27 eV without RPBE)", "signs": "differ"}, "rates": {"about": "By transition-state theory, at kT/h over the highest in free energy of the top and the two sides, with no tunnelling, diffusion or count of equivalent paths. Where two fragments meet, a constant is per site, and is to be multiplied by both coverages. The adsorbate's atoms vibrate harmonically on a rigid slab, with imaginary modes and those under 50 cm⁻¹ raised to that, which understates the entropy of what is loosely bound.", "°C": [200, 300, 400], "forward": {"rev-vdW-DF2_zero_point_change_to_the_top_eV": -0.05, "rev-vdW-DF2_prefactor_over_the_top_at_300_°C_per_s": "1.1e+13", "log10_rate_constant_per_s": {"rev-vdW-DF2": [3.9, 5.5, 6.7], "r²SCAN+rVV10": [2.1, 4.0, 5.4], "optB88-vdW": [3.7, 5.4, 6.6], "RPBE": [3.7, 5.4, 6.6], "range": [1.8, 1.5, 1.3], "range_without_RPBE": [1.8, 1.5, 1.3]}}, "backward": {"rev-vdW-DF2_zero_point_change_to_the_top_eV": 0.02, "rev-vdW-DF2_prefactor_over_the_top_at_300_°C_per_s": "4.3e+12", "log10_rate_constant_per_s": {"rev-vdW-DF2": [1.2, 3.2, 4.6], "r²SCAN+rVV10": [1.7, 3.6, 4.9], "optB88-vdW": [0.4, 2.5, 4.0], "RPBE": [-0.6, 1.7, 3.3], "range": [2.3, 1.9, 1.6], "range_without_RPBE": [1.3, 1.1, 0.9]}}}, "in_rev-vdW-DF2": {"apart": {"CHCHCCHCHC*": "C to 3 Co (×3); C to 1 Co (×3)", "CH*": "C to 3 Co", "CHCCHCHC*": "C to 3 Co (×3)"}, "along_the_path": {"before": {"eV_against_the_top_on_the_structures_mesh": -0.42, "parting_C7–C9_Å": 1.48, "bonded": "C to 3 Co (×3); C to 1 Co (×2); C to 2 Co"}, "top": {"eV_against_the_top_on_the_structures_mesh": 0.0, "parting_C7–C9_Å": 1.96, "bonded": "C to 3 Co (×3); C to 1 Co (×2); C to 2 Co"}, "after": {"eV_against_the_top_on_the_structures_mesh": -0.14, "parting_C7–C9_Å": 2.44, "bonded": "C to 3 Co (×3); C to 1 Co (×2); C to 2 Co"}}, "at_the_top": {"bonds_to_the_slab_Å": {"C1–Co(s)": [1.82, 1.86, 1.96], "C2–Co(s)": [2.2], "C4–Co(s)": [2.25], "C6–Co(s)": [1.92, 2.04, 2.24], "C7–Co(s)": [1.97, 2.02], "C9–Co(s)": [1.88, 1.88, 1.95]}, "own_bonds_Å": {"C1–C2": 1.42, "C2–C4": 1.41, "C4–C6": 1.43, "C6–C7": 1.43}, "bader_charge_e": -1.47, "bader_charges_e": {"C1": -0.53, "C2": -0.05, "C4": -0.06, "C6": -0.3, "C7": -0.28, "C9": -0.47}, "work_function_eV": {"clean": 5.21, "with_it": 4.3}, "d_band_centre_of_the_bonded_atoms_when_clean_eV": -1.39, "moment_of_the_cell_μB": {"clean": 106.89, "with_it": 101.82}, "largest_move_of_a_slab_atom_Å": 0.2, "wavenumbers_cm-1": "291i 143 189 296 305 328 351 423 446 463 486 561 570 686 750 774 799 889 897 957 1038 1118 1174 1239 1355 1390 2977 3010 3011 3032", "structure_Å": "C1 0.00 0.00 1.20; C2 -0.93 -0.24 2.24; H3 -1.26 0.59 2.88; C4 -1.64 -1.45 2.33; H5 -2.50 -1.50 3.01; C6 -1.39 -2.59 1.50; C7 -1.95 -3.91 1.58; H8 -2.45 -4.30 2.48; C9 -0.10 -4.49 1.29; H10 0.16 -4.57 2.35; Co(s) -1.49 -0.78 0.18; Co(s) -0.14 1.43 0.02; Co(s) 1.14 -0.82 0.04; Co(s) -2.72 -2.95 -0.01; Co(s) -0.08 -2.92 0.12; Co(s) -1.42 -5.10 0.10; Co(s) 1.13 -5.09 0.00"}}, "doubts": ["Some of these results are doubtful; see the notes after them."], "notes_on_the_results": {"doubts": ["CHCHCCHCHC* changes the cell's moment by -4.6 μB in rev-vdW-DF2, but by -1.8 in r²SCAN+rVV10, so their magnetic states may differ.", "The top changes the cell's moment by -5.1 μB in rev-vdW-DF2, but by -2.3 in r²SCAN+rVV10, so their magnetic states may differ."]}, "run_times": ["a search for a fragment's poses with the learned potential PET-MAD (74 atoms): 670 s on 16 vCPUs (Intel Xeon).", "a search for a step's saddles with the learned potential PET-MAD (74 atoms): 351 s on 16 vCPUs (AMD EPYC).", "rev-vdW-DF2 search for a saddle and its ends in our DFT code, with the learned potential PET-MAD choosing the steps, 2 runs (74 atoms): 825 to 1,307 s each on 16 vCPUs (AMD EPYC, Intel Xeon).", "rev-vdW-DF2 relaxation of a slab in our DFT code (64 atoms): 82 s on 16 vCPUs (Intel Xeon).", "rev-vdW-DF2 single point on a slab in our DFT code, with a search for lower electronic states, 3 runs (64 to 74 atoms): 138 to 472 s each on 16 vCPUs (Intel Xeon).", "r²SCAN+rVV10 single point on a slab in our DFT code, with a search for lower electronic states, 2 runs (64 to 74 atoms): 241 to 451 s each on 16 vCPUs (AMD EPYC, Intel Xeon).", "optB88-vdW single point on a slab in our DFT code, with a search for lower electronic states, 2 runs (64 to 74 atoms): 277 to 453 s each on 16 vCPUs (Intel Xeon).", "RPBE single point on a slab in our DFT code, with a search for lower electronic states, 2 runs (64 to 74 atoms): 124 to 147 s each on 16 vCPUs (AMD EPYC).", "searches for saddles and their ends with a learned potential, and not DFT (74 atoms): 14 s on one shared H100.", "rev-vdW-DF2 force constants of an adsorbate by finite differences in our DFT code, 2 runs (74 atoms): 856 to 1,995 s each on 16 vCPUs (Intel Xeon)."]}